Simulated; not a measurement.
{"formula": "LaAl3O6", "space_group": "C2/c", "property": "elastic stiffness", "method": {"name": "r²SCAN, from the stresses under small strains with the atoms relaxed, at 0 K", "program": "dft", "known_error": "In our tests of r²SCAN on semiconductors and insulators without moments, the bulk modulus was typically 6% from the measured one (167 crystals), and the shear modulus 4%, mostly too high (57)."}, "notes": ["The remaining notes are on the crystal's structure and ground state.", "The gap in r²SCAN is typically 20 to 30% too narrow, by our tests."], "caution": "Some of these results are doubtful; see the notes after them.", "structure": {"cell": {"a": 10.785, "b": 8.888, "c": 6.23, "beta": 119.04}, "sites": [["La", "4e", 0, 0.1851, 0.25], ["Al", "4e", 0, 0.8084, 0.25], ["Al", "8f", 0.2042, 0.4411, 0.1754], ["O", "8f", 0.103, 0.2841, 0.0214], ["O", "8f", 0.1097, 0.0804, 0.6807], ["O", "8f", 0.1725, 0.4291, 0.4356]], "relaxed_in": "r²SCAN", "starting_structure": "a calculated one from the Alexandria database"}, "values": {"bulk_modulus_GPa": null, "shear_modulus_GPa": null, "young_modulus_GPa": null, "poisson_ratio": null, "elastically_stable": null, "elastic_constants_GPa": null, "density_g_per_cm3": 4.02}, "ground_state": {"method": "r²SCAN", "program": "dft", "energy_above_hull_meV_per_atom": 103, "magnetic_order": "none"}, "notes_on_the_results": {"notes": ["Two cells with opposite strains lie on average 0.18 meV per atom lower than they would if their stress were linear in the strain, so the stresses give no reliable elastic constants. That happens where the structure is a shallow saddle at 0 K, so that a small strain of either sign tips its atoms off their places.", "A linear fit to the stresses all the same gives, in GPa, C₁₁ = 132, C₁₂ = 69.2, C₁₃ = 69.8, C₂₂ = 137, C₂₃ = 83.2, C₃₃ = 265, C₄₄ = 48.3, C₅₅ = 69.8, C₆₆ = −6.1, C₁₅ = −6.2, C₂₅ = 4.6, C₃₅ = −25.0, C₄₆ = −10.4 (atoms relaxed under strains of about 1%, x along a and y in the plane of a and b). By those the crystal would be mechanically unstable. These numbers may be far off, and don't count as results."]}, "run_times": {"this_property": ["r²SCAN relaxation in a fixed cell for the elastic constants, 7 runs (20 atoms, 75 k-points): from 17 s to 44 s (both of those: 5 steps) on 4 vCPUs, summing to 3.6 min.", "r²SCAN relaxation in a fixed cell for the elastic constants (20 atoms, 75 k-points, 6 steps): 25 s on 16 vCPUs (Intel Xeon).", "r²SCAN relaxation in a fixed cell for the elastic constants (20 atoms, 75 k-points, 6 steps): 4 s on one H100 GPU.", "Together these used 21 vCPU-minutes and 4 s of an H100."]}}